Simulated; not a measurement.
{"formula": "RbPb2NpBr8", "space_group": "P2/m", "property": "band gap", "method": {"name": "HSE06, without phonons or spin–orbit coupling", "program": "dft", "known_error": "We have no test on such magnets, and in our tests on four magnetic dioxides of actinides HSE06 missed the measured gap by 0.3 eV on average."}, "notes": ["The least direct gap is taken within one spin.", "Spin–orbit coupling, which is left out, splits a partly filled f shell, and may change this gap markedly.", "Coordinates of k are in the reciprocal axes of the conventional cell.", "The remaining notes are on the crystal's structure and ground state.", "A partly filled 5f shell has several states in r²SCAN, and a calculation can end in one that is up to 0.1 eV per atom above the lowest, with another gap and another ranking of the magnetic orders.", "The ground state's moments on neptunium are the spins alone, without the orbital moments that spin–orbit coupling brings. The real moments on neptunium, and their order, may be quite different, or they may vanish.", "r²SCAN puts the filled 5f levels of neptunium too high and the empty ones too low, so the real gap may be much wider than r²SCAN's, as it was by 1.5 to 2 eV in our tests of three dioxides.", "r²SCAN+rVV10 can choose the wrong magnetic order, or give one to a crystal that really has none."], "caution": "The crystal's structure or ground state is in some doubt; see the notes after the results.", "structure": {"cell": {"a": 6.949, "b": 9.227, "c": 7.031, "beta": 90.71}, "sites": [["Rb", "1a", 0, 0, 0], ["Pb", "2l", 0.5, 0.2477, 0.5], ["Np", "1b", 0, 0.5, 0], ["Br", "2m", 0.2566, 0, 0.6094], ["Br", "2n", 0.2351, 0.5, 0.6573], ["Br", "4o", 0.2612, 0.2812, 0.1408]], "relaxed_in": "r²SCAN+rVV10", "starting_structure": "a calculated one from the Alexandria database"}, "values": {"band_gap_eV": 3.01, "gap_type": "indirect, but nearly direct", "valence_top_at": "zone-boundary point k = (0.5, 0.5, 0)", "conduction_bottom_at": "zone-boundary point k = (0.5, 0, 0)", "least_direct_gap_eV": 3.04, "least_direct_gap_at": "zone-boundary point k = (0.5, 0, 0)", "band_gap_with_spin_orbit_eV": null}, "ground_state": {"method": "r²SCAN+rVV10", "program": "dft", "energy_above_hull_meV_per_atom": 88, "band_gap_eV": 1.84, "band_gap_with_spin_orbit_eV": 1.11, "magnetic_order": "ferromagnetic", "kind_of_order_is_decided_in_this_method": false}, "notes_on_the_results": {"notes": ["Both edges belong to the majority spin.", "HSE06 with spin–orbit coupling isn't set up here for magnets. The change that the coupling makes in r²SCAN+rVV10 would leave a gap of 2.27 eV, but what it does to this partly filled shell there needn't hold in HSE06.", "The remaining notes are on the crystal's structure and ground state.", "The magnetic order is undecided, since the lowest states are too close to rank with confidence."]}, "run_times": {"this_property": ["HSE06 single point with band energies (12 atoms, 3×3×3 k-mesh, bands at 10 k-points, spin-polarised): 9.8 min on 16 vCPUs (Intel Xeon).", "HSE06 single point with band energies (12 atoms, 3×3×3 k-mesh, bands at 10 k-points, spin-polarised): 7.3 min on 32 vCPUs (Intel Xeon).", "PBEsol+U single point, 3 runs (12 atoms, 8 k-points, spin-polarised): 18 s to 1.7 min each on 4 vCPUs (Intel Xeon), summing to 2.9 min.", "PBEsol+U search for the lowest filling of the orbitals (12 atoms, 8 k-points, spin-polarised, light settings): 3.2 min on 4 vCPUs (Intel Xeon).", "Together these used 6.9 vCPU-hours."]}}